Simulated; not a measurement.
{"property": "XPS core-level shifts at a defect", "host": "β-Si₃N₄", "formula": "Si3N4", "space_group": "P6_3/m", "defect": "As on a site of N", "symbol": "As_N(+2)", "charge": 2, "series": ["Core-level shifts of As in β-Si₃N₄", "Core-level shifts of the host's atoms around a guest on a site of N in β-Si₃N₄"], "method": "Every value is calculated by DFT, and not measured, in the plane-wave PAW program VASP 6.6.1. The cell has 168 sites, on a lattice from r²SCAN in our DFT code, with one mean-value k-point, a cutoff of 410 eV and the PAW files As_GW, N and Si_GW. The start is the lowest state of this charge in an earlier search of many sites, shapes and spins, in r²SCAN and HSE06. Its relaxation is in the meta-GGA r²SCAN, as a closed shell. That state's bonds, charges and core levels are used to choose at most three atoms, within 5.5 Å of the defect. On that structure, r²SCAN, the screened hybrid HSE06 and the GGA PBEsol give each one's binding energy as the difference of two total energies (ΔSCF), without and with a whole core hole. Its electron leaves the cell, the valence electrons relax, and the atoms and the other core electrons are held. The hole has no spin, and there is no spin–orbit coupling. Such an energy holds a constant of the PAW file, so only its shift is given, from a reference in the same supercell. Our own code aligns each cell with the perfect one by its far atoms' core levels, and takes out the potential of a charged defect's images, as Kumagai and Oba's point charges (Phys. Rev. B 89, 195205) in the crystal's calculated static permittivity. Bader charges are from critic2, with the smooth valence density summed in the whole density's basins, so they can differ from all-electron ones. The warm-ups start from neutral atoms' density, which in a charged cell draws a harmless warning from VASP's mixer (BRMIX).", "definitions": "A positive shift is to a higher binding energy. It's that between two peaks of one sample, with one Fermi level, in the limit of few defects. A defect that moves the Fermi level also moves all the peaks together, which isn't counted. A charged defect's own potential is counted, with no screening by free carriers or by a nearby defect of the other sign. The initial-state part is from the Kohn–Sham core level in the ground state, and the screening part is the rest, which is negative where the electrons screen the hole better than at the reference. The final state is the one that an SCF with a closed shell reached, and there are no satellites, widths or intensities. Few atoms lie beside a dilute defect, so a shift doesn't show that its peak could be seen. A small v is a vacancy.", "lab_check": "This method missed its lab check, whose mark was a mean miss of 25%. On 36 shifts of a host's atom with one or two known bonds changed, r²SCAN's mean miss was 0.63 eV, or 56% of the measured shifts' mean size (59% in HSE06 and 52% in PBEsol). Of the 34 that were measured at 0.3 eV or more, it gave 33 the right sign and 1 almost no shift, but it gave the smaller shift of Si–H in silicon the wrong sign. All are lines of O, C, Si, Ge or As, so no metal's line was checked, and none was measured at a lone defect in a bulk crystal. They are of the same bond at a surface, at an interface or in a film, where its strain, screening and charge differ. Our shift was too large in 13 of the 14 where our defect was charged (mostly O–H), and too small in 15 of the 22 where it was neutral. On 6 shifts between two forms of a guest, mostly in heavily doped or implanted samples, r²SCAN's mean miss was 2.55 eV (89%), with every sign right. Most of that miss is from two shifts in SiO₂ between forms of opposite charge, which it made about 2.5 times too large.", "known_error": "In our tests in r²SCAN, a cell about twice as large moved 35 shifts at 16 charged defects by a mean 0.02 eV (1.5% of their mean size) and at most 0.08, and 12 shifts at 6 neutral ones by a mean 0.04 eV (6%) and at most 0.15, at a deep defect in silicon. A cutoff of 600 eV with harder PAW files for the light elements moved 20 shifts by a mean 0.01 eV (0.7%). Like atoms' core levels in the perfect cells differ by up to 0.04 eV, and mostly by under 0.01, so a shift of under 0.1 eV means little. Searching 47 defects again, with three times the random moves, found a state that was over 0.1 eV lower at 5 of their 154 stable charges (3%), all in oxides.", "notes": ["This PAW file for As freezes the shallow 3d shell that holds the hole, which can put its shifts off, above all beside O or F. ", "In our tests on a few gas molecules, the frozen core of this PAW file for Si made Si 2p shifts about 10% larger than all-electron ΔSCF's in PySCF with bonds to F or Cl, and about 20% with bonds to O."], "lines": [{"line": "As 3d", "atom": "As1", "which": "the defect's own As", "neighbours_in_r²SCAN": "1 N at 2.05 Å and 3 Si at 2.24 Å", "Bader_charge_in_r²SCAN_e": -0.86, "against": "the line of As_Si(+1) in the same crystal", "shift_eV": {"r²SCAN": -2.15, "HSE06": -2.04, "PBEsol": -1.95}, "agreement_between_methods": "The three methods agree on the sign. They span 0.20 eV, or 10% of their mean size.", "parts_in_r²SCAN_eV": {"initial_state": -2.17, "screening": 0.02}, "alignment_and_images_included_in_r²SCAN_eV": 0.5, "reference_sites_in_r²SCAN": [{"neighbours": "4 N at 1.78 Å", "Bader_charge_e": 2.31}]}, {"line": "Si 2p", "atom": "Si3", "which": "the Si whose bonds the defect changes most, or one of several such, which is on or near a site of its own, 2.2 Å from the nearest part of the defect", "neighbours_in_r²SCAN": "3 N at 1.69 to 1.70 Å and 1 As at 2.24 Å", "Bader_charge_in_r²SCAN_e": 2.96, "against": "the line of Si in the perfect crystal", "shift_eV": {"r²SCAN": 0.8, "HSE06": 0.86, "PBEsol": 0.81}, "agreement_between_methods": "The three methods agree on the sign. They span 0.06 eV, or 7% of their mean size.", "parts_in_r²SCAN_eV": {"initial_state": 1.04, "screening": -0.24}, "alignment_and_images_included_in_r²SCAN_eV": 0.92, "reference_sites_in_r²SCAN": [{"neighbours": "4 N at 1.73 to 1.74 Å", "Bader_charge_e": 3.08}]}, {"line": "N 1s", "atom": "N2", "which": "the N whose bonds the defect changes most, or one of several such, which is on or near a site of its own, 2.0 Å from the nearest part of the defect", "neighbours_in_r²SCAN": "3 Si at 1.89 Å and 1 As at 2.05 Å", "Bader_charge_in_r²SCAN_e": -2.03, "against": "the line of N on the same kind of site in the perfect crystal", "shift_eV": {"r²SCAN": 2.81, "HSE06": 2.91, "PBEsol": 2.69}, "shift_from_the_mean_line_of_all_its_sites_eV": {"r²SCAN": 2.51, "HSE06": 2.61, "PBEsol": 2.4}, "agreement_between_methods": "The three methods agree on the sign. They span 0.22 eV, or 8% of their mean size.", "parts_in_r²SCAN_eV": {"initial_state": 3.58, "screening": -0.77}, "alignment_and_images_included_in_r²SCAN_eV": 0.93, "reference_sites_in_r²SCAN": [{"share": 0.75, "neighbours": "3 Si at 1.73 to 1.74 Å", "Bader_charge_e": -2.31, "shift_from_the_mean_eV": 0.1}, {"is_this_atom's": true, "share": 0.25, "neighbours": "3 Si at 1.73 Å", "Bader_charge_e": -2.31, "shift_from_the_mean_eV": -0.3}]}], "structure_in_r²SCAN": {"shape": "One As lies 0.44 Å from a 3-fold site of N, with 1 N at 2.05 Å and 3 Si at 2.24 Å. The site of N that holds As is of kind 2 of 2, which has 3 Si at 1.73 Å in the perfect crystal.", "largest_force_eV_per_Å": 0.02, "triplet_above_the_closed_shell_at_this_structure_and_k_point_eV": 3.21, "nearest_and_most_shifted_atoms": {"columns": "atom, x, y and z (Å from the defect's middle), Bader charge (e), and initial-state shift (eV; As 3d, N 1s and Si 2p) from its own site in the perfect crystal, or for one of the defect's own atoms from its reference", "rows": ["As1 0.000 0.000 0.000 -0.86 -2.17", "N2 0.000 0.000 2.048 -2.03 +3.58", "Si3 -1.792 1.279 -0.418 +2.96 +1.04", "Si4 -0.210 -2.192 -0.418 +2.96 +1.04", "Si5 2.003 0.915 -0.418 +2.96 +1.04", "N6 -1.634 2.118 1.056 -2.31 +1.15", "N7 -1.016 -2.475 1.055 -2.31 +1.15", "N8 2.652 0.358 1.056 -2.31 +1.15", "N9 -2.962 0.062 -0.444 -2.31 +1.02", "N10 1.429 -2.596 -0.444 -2.31 +1.02", "N11 1.534 2.536 -0.444 -2.31 +1.02", "Si12 -0.205 -1.837 2.431 +3.06 +1.51", "Si13 -1.488 1.097 2.432 +3.06 +1.51", "Si14 1.694 0.742 2.432 +3.06 +1.51", "N15 0.001 0.000 -3.133 -2.28 +1.52", "N16 -1.021 -2.351 -1.896 -2.30 +1.19", "N17 2.547 0.292 -1.895 -2.30 +1.19", "N18 -1.525 2.061 -1.896 -2.30 +1.19"]}, "references": {"As_Si(+1)": "One As lies on a 4-fold site of Si, with 4 N at 1.78 Å."}, "primitive_cell_Å": ["0.0000 0.0000 -2.9061", "3.8027 -6.5865 0.0000", "-7.6055 0.0000 0.0000"], "supercell_matrix": [[0, 2, 1], [0, 1, -1], [-4, -1, 0]], "nearest_image_Å": 13.2}, "run_times": ["r²SCAN relaxation in VASP, with core levels and a triplet's single point, 2 runs (168 atoms): 653 to 1,169 s each on 16 vCPUs (AMD EPYC, Intel Xeon).", "r²SCAN relaxation of the perfect cell in VASP, with core levels and Bader charges (168 atoms): 447 s on 16 vCPUs (AMD EPYC).", "r²SCAN single point in VASP, and its Bader charges in critic2, 3 runs (168 atoms): 202 to 325 s each on 16 vCPUs (AMD EPYC).", "r²SCAN single points without a core hole and with each, in VASP, from a semilocal warm-up, 4 runs (168 atoms): 372 to 1,458 s each on 16 vCPUs (AMD EPYC).", "HSE06 single point without a core hole, in VASP, from a semilocal warm-up, 3 runs (168 atoms): 633 to 1,094 s each on 16 vCPUs (AMD EPYC, Intel Xeon).", "HSE06 single point with a core hole, in VASP, from a semilocal warm-up, 7 runs (168 atoms): 510 to 873 s each on 16 vCPUs (AMD EPYC, Intel Xeon).", "PBEsol single points without a core hole and with each, in VASP, from a semilocal warm-up, 4 runs (168 atoms): 148 to 309 s each on 16 vCPUs (AMD EPYC, Intel Xeon).", "PBEsol single point without a core hole, in VASP, from a semilocal warm-up (168 atoms): 168 s on 16 vCPUs (AMD EPYC)."]}